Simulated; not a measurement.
{"fragment": "SiH3", "formula": "SiH3", "covered_by": "acac*, 5 in the cell, or 3.3 a nm²", "abbreviations": {"acac": "acetylacetonate, C5H7O2"}, "face": "NiSi₂(111)", "about": "Part of a network of reactions for the thermal atomic layer deposition of NiSi2 on itself. The slab was cut from the crystal at rev-vdW-DF2's lattice (a = 5.437 Å), and is 10.9 Å thick, with its lowest 50% of atoms held and Si outermost. In rev-vdW-DF2 it had the lowest surface energy of 18 endings of 9 low-index faces that aren't polar, each in its smallest cell, at chemical potentials midway between those of the film's equilibria with its two neighbouring solids. In rev-vdW-DF2's tests of this slab with Cl, CO and an adatom, a finer k-mesh than the energies' moved an energy of adsorption by up to 0.02 eV (2.5%), a wider cell (where the site was the same) by 0.009 eV (1.1%), and more held layers by 0.01 eV (1.2%), where the percentages are of those energies' mean size.", "method": "Plane-wave PAW DFT in our DFT code. rev-vdW-DF2 made the structures and vibrations, from starts that learned potentials proposed, and r²SCAN+rVV10, optB88-vdW and RPBE are single points on those structures. optB88-vdW is close kin to rev-vdW-DF2, so their agreement shows little. RPBE has no dispersion, so it binds large fragments too weakly, to the slab and to each other. A star marks what is adsorbed. Energies are electronic, with no zero-point energy unless they say so. PET-MAD ran with D3 dispersion. The slab is Ni48Si96, with its lowest 72 atoms held, in a cell of 1.54 nm² by 30 Å, with a dipole correction. Its k-mesh is 2×2 shifted for structures and 2×2 shifted for energies, which are extrapolated from a Gaussian smearing of 0.2 eV. Each energy had a search for lower electronic states. rev-vdW-DF2's also tested for a magnet, and the other methods have spin only where it found one. In a bond or a structure the slab's atoms are marked (s) and the layer's (l), and z is from the slab's highest atom under the layer alone. Atoms count as bonded within 1.22 times the sum of their covalent radii plus 0.1 Å, and hollows of different stacking aren't told apart. Wavenumbers are with the slab held still, so by the reduced mass the stretch of a bond to one of its atoms is too low, by up to about half where that atom is much the lighter. The layer is held still too, so the stretch of a heavy atom's bond to one of its light atoms can be several times too low. The layer's copies are spectators, and whatever the equation names is added to them. Every structure has that same count, which stay whole on the slab but are arranged anew, and its energy is taken against the layer alone, as its own search arranged it, which needn't be the lowest way. What is added can squeeze the spectators into the rest of a small cell, which can cost more than on a wide face at this coverage. Only a metal atom that is added, bare or in a complex, may bond to spectators, and not if one of its ligands is their like. Any other bond to one counts as another species, and so as another step. Whether such a layer would form, or last at a process's temperature, isn't tested here.", "the_layer_alone_in_rev-vdW-DF2": {"copies_by_their_bonds": {"O to 1 Si (×2)": 3, "C to 1 Si; O to 1 Si (×2)": 1, "O to 1 Si": 1}}, "known_errors": ["Against 9 binding energies of H, O and small molecules on Ru, Rh and Ir, derived from measurements, the mean absolute error was 0.33 eV (29% of the mean size) in rev-vdW-DF2, 0.49 (43%) in r²SCAN+rVV10, 0.33 (29%) in optB88-vdW and 0.29 (25%) in RPBE. In rev-vdW-DF2, all of them were too strong. RPBE's error is mostly that of NH₃ and two alkanes, which it binds too weakly or not at all. In rev-vdW-DF2, 7 differences between them of over 0.2 eV (0.61 on average) were 25% off, and 100% had the right sign. So rev-vdW-DF2 missed our pass mark (0.2 eV and 25%, with differences under 50% off and 85% right in sign). Trends between faces are barely tested. No measured case had a halogen, a precursor or a large ligand, or was on Mo or a compound.", "That check is of clean faces. Among spectators only two values were checked, water's binding among O on Ru and CO's barrier to burning among O on Rh (with 0.44 of a layer, against the measured 0.5), and the mean absolute error was 0.18 eV (20% of the mean size) in rev-vdW-DF2, 0.33 (37%) in r²SCAN+rVV10, 0.18 (21%) in optB88-vdW and 0.27 (30%) in RPBE. These are too few for a pass.", "A lower arrangement may exist. A fragment that is no step's reactant has seldom had such a start.", "Of 161 random states and tops on covered faces, a search twice as long from another seed found one lower by over 0.1 eV for 29 (18%), by 1.12 eV at most, and only a higher one for 25. It found one for 1 of the 2 that had none.", "In 14 random cases with no spin in the narrower cells, VASP's r²SCAN+rVV10 gave the saddles' heights over their two ends within 0.008 eV of this program's on average (1.0% of their mean size), and 0.04 eV at worst."], "search": "The learned potential PET-MAD relaxed 56 starts, and then 32 changes to the lowest. Some were set aside, as it bonded to a spectator (3 starts); it broke up (2 starts); two spectators came within bonding distance (1 start). Another learned potential relaxed the lowest again. DFT relaxed 4 of the proposed structures.", "reaction": "SiH4(g) → SiH3* + 0.5 H2(g)", "its_energy_eV": {"covered": {"rev-vdW-DF2": -0.47, "r²SCAN+rVV10": -0.5, "optB88-vdW": -0.47, "RPBE": 0.17, "range": "0.67 eV, 166% of their mean size (0.03 eV without RPBE)", "signs": "differ, but only by RPBE's"}, "clean": {"rev-vdW-DF2": -0.65, "r²SCAN+rVV10": -0.75, "optB88-vdW": -0.67, "RPBE": -0.29}}, "rise_from_the_clean_face_eV": {"rev-vdW-DF2": 0.18, "r²SCAN+rVV10": 0.26, "optB88-vdW": 0.2, "RPBE": 0.46, "range": "0.28 eV, 102% of their mean size (0.08 eV without RPBE)", "signs": "agree"}, "in_rev-vdW-DF2": {"bonded": "Si to 1 Si", "bonded_on_the_clean_face": "Si to 1 Si", "bonds_to_the_slab_Å": {"Si1–Si(s)": [2.33]}, "own_bonds_Å": {"Si1–H2": 1.5, "Si1–H3": 1.5, "Si1–H4": 1.49}, "bader_charge_e": -0.08, "bader_charges_e": {"Si1": 1.88, "H2": -0.66, "H3": -0.66, "H4": -0.64}, "work_function_eV": {"the_layer_alone": 3.37, "with_it": 3.14}, "wavenumbers_cm-1": "81 134 259 287 457 479 805 905 928 2107 2118 2197", "to_the_nearest_spectators_Å": ["H3–H(l) 2.05", "H4–O(l) 2.45", "H3–H(l) 2.52"], "structure_Å": "Si1 0.00 0.00 2.14; H2 1.46 -0.02 2.49; H3 -0.65 1.03 3.03; H4 -0.57 -1.31 2.55; Si(s) -0.23 0.40 -0.14; H(l) -0.27 2.62 4.26; O(l) -0.48 -3.60 1.68; H(l) -2.82 1.79 4.06"}, "notes": ["Some of the clean face's values are from a cell of another width."], "run_times": ["a search for a fragment's layers with the learned potential PET-MAD (312 atoms): 13,655 s on 16 vCPUs (AMD EPYC).", "anneals by molecular dynamics, and relaxations with a learned potential, and not DFT (214 atoms): 129 s on one shared H100.", "relaxations with a learned potential, and not DFT, 2 runs (214 to 218 atoms): 2 s each on one shared H100.", "rev-vdW-DF2 relaxation of a slab in our DFT code, 8 runs (214 to 218 atoms): 577 to 932 s each on 16 vCPUs (AMD EPYC, Intel Xeon).", "rev-vdW-DF2 single point on a slab in our DFT code, with a search for lower electronic states, 4 runs (214 to 218 atoms): 72 to 2,644 s each on 16 vCPUs (AMD EPYC).", "a search for a fragment's poses with the learned potential PET-MAD (148 atoms): 287 s on 16 vCPUs (AMD EPYC).", "a search for a fragment's poses among spectators with the learned potential PET-MAD (218 atoms): 1,671 s on 16 vCPUs (AMD EPYC).", "r²SCAN+rVV10 single point on a slab in our DFT code, with a search for lower electronic states, 2 runs (214 to 218 atoms): 356 to 387 s each on 16 vCPUs (AMD EPYC).", "optB88-vdW single point on a slab in our DFT code, with a search for lower electronic states, 2 runs (214 to 218 atoms): 85 to 144 s each on 16 vCPUs (AMD EPYC).", "RPBE single point on a slab in our DFT code, with a search for lower electronic states, 2 runs (214 to 218 atoms): 71 to 81 s each on 16 vCPUs (AMD EPYC).", "rev-vdW-DF2 force constants of an adsorbate by finite differences in our DFT code (218 atoms): 875 s on 16 vCPUs (AMD EPYC)."]}